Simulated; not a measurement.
{"formula": "BN", "space_group": "F-43m", "property": "the elastic constants, and the bulk, shear and Young's moduli, in a hybrid", "method": {"name": "small strains in a hybrid, starting from the crystal as relaxed in r²SCAN0", "program": "dft", "run_in": "r²SCAN0", "as_run": ["The DFT code strained the relaxed crystal in r²SCAN0. Its stresses are corrected for a coarse k-mesh by runs of r²SCAN."], "in_general": "The crystal is strained slightly along each independent direction, in the hybrid that relaxed it and its own magnetic order. Each cell's atoms are relaxed on a coarse k-mesh, and r²SCAN's change of stress on a fine one corrects for that, except in a magnetic or correlated insulator, or where a strain nearly closes r²SCAN's gap. The moduli are Hill's means at 0 K. The DFT code relaxes the crystal and each strained cell's atoms, and gives the stresses. Our own scripts combine them and fit the constants."}, "notes": ["The DFT code strained the relaxed crystal in r²SCAN0. Its stresses are corrected for a coarse k-mesh by runs of r²SCAN."], "structure": {"cell": {"a": 3.59}, "sites": [["B", "4a", 0, 0, 0], ["N", "4c", 0.25, 0.25, 0.25]], "relaxed_in": "r²SCAN0", "starting_structure": "a measured one from the Crystallography Open Database"}, "values": {"bulk_modulus_in_GPa": 414, "shear_modulus_in_GPa": 425, "Young's_modulus_in_GPa": 950}, "notes_on_the_results": {"notes": ["Elastic constants in GPa (atoms relaxed under strains of about 1%): C₁₁ = 866, C₁₂ = 189, C₄₄ = 495.", "A polycrystal, by Hill's mean: bulk modulus 414 GPa, shear modulus 425 GPa, Young's modulus 950 GPa, Poisson's ratio 0.12.", "Held at the hybrid's lattice and not its own, and with its atoms relaxed, r²SCAN gives a bulk modulus of 416 GPa and a shear modulus of 416 GPa."]}, "run_times": {"this_calculation": ["r²SCAN relaxation in a fixed cell for the elastic constants, 3 runs (2 atoms, 12×12×12 k-mesh): from 1 s (1 step) to 3 s (3 steps) on 4 vCPUs (AMD EPYC), summing to 7 s.", "r²SCAN0 relaxation in a fixed cell for the elastic constants, 2 runs (2 atoms, 6×6×6 k-mesh, 2 steps): 3 to 6 s each on 16 vCPUs (AMD EPYC).", "r²SCAN single point for the elastic constants, 4 runs (2 atoms): from 1 s (6×6×6 k-mesh) to 1 s (12×12×12 k-mesh) on 4 vCPUs (AMD EPYC), summing to 4 s.", "Together these used 3.1 vCPU-minutes."]}}